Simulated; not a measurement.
{"material": "amorphous Ge₁₈Sb₁₇Se₆₅", "nominal_atomic_percent": {"Ge": 18.0, "Sb": 17.0, "Se": 65.0}, "how_its_cells_were_made": "A learned potential (a NEP) cooled 6 melts of about 100 atoms (starting temperature 1200 K) at 0.7 K/ps, under 0.3 GPa, and another, PET-MAD, annealed them. VASP, in r²SCAN+rVV10 without spin, then relaxed each glass's atoms and volume at 0 K. The melts were cooled under a load, which was chosen to bring six trial glasses near their measured densities. So fast a quench leaves more disorder than a real glass has, and the composition may really crystallise or unmix.", "cell": "Number 1 of 6. One cell's values scatter about the glass's.", "atoms_in_the_cell": {"Ge": 18, "Sb": 16, "Se": 64}, "structure": {"method": "A learned potential's quench, last relaxed in r²SCAN+rVV10 by our DFT code.", "cubic_cell_side_angstrom": 14.347, "positions_angstrom": {"Ge": [[9.15, 2.02, 13.15], [2.45, 2.18, 11.65], [0.08, 11.24, 3.45], [2.54, 5.88, 10.83], [3.65, 11.02, 7.84], [12.52, 14.13, 4.55], [7.93, 10.05, 2.37], [5.82, 4.6, 3.76], [12.49, 6.04, 0.75], [8.91, 6.23, 8.78], [0.79, 10.74, 0.06], [7.33, 7.82, 11.4], [5.57, 12.88, 1.96], [4.13, 0.69, 8.89], [11.56, 12.05, 9.55], [12.62, 6.31, 4.59], [6.62, 7.56, 0.04], [1.82, 8.57, 8.64]], "Sb": [[8.07, 3.71, 6.12], [13.72, 1.7, 12.91], [4.13, 1.35, 4.24], [0.42, 7.29, 13.1], [9.44, 3.06, 9.76], [9.52, 13.72, 2.29], [13.15, 3.33, 2.75], [9.22, 13.02, 11.75], [5.86, 1.63, 13.86], [9.31, 7.45, 4.69], [6.62, 14.22, 6.42], [1.87, 4.71, 5.94], [7.19, 9.55, 8.24], [1.26, 12.47, 11.64], [13.39, 10.28, 7.28], [0.57, 1.48, 7.02]], "Se": [[3.1, 10.12, 9.98], [12.23, 1.19, 6.34], [6.69, 9.49, 12.97], [5.44, 3.88, 5.99], [8.17, 4.41, 3.58], [5.58, 10.48, 2.08], [9.27, 11.45, 1.01], [0.32, 13.09, 4.92], [7.22, 5.91, 12.8], [3.87, 0.26, 11.23], [0.41, 2.08, 10.51], [8.52, 9.97, 4.67], [3.93, 4.01, 11.36], [6.71, 11.91, 9.49], [13.08, 9.71, 4.67], [5.03, 6.85, 3.4], [2.89, 2.52, 8.23], [5.8, 7.76, 9.63], [3.19, 7.54, 12.29], [14.32, 10.23, 12.24], [14.29, 3.99, 7.43], [10.93, 11.03, 11.59], [2.26, 10.39, 2.99], [0.18, 5.71, 11.03], [11.95, 7.24, 13.21], [11.98, 7.54, 2.62], [5.28, 9.99, 6.5], [7.73, 6.94, 6.77], [2.62, 12.12, 13.87], [13.83, 8.28, 8.93], [4.56, 3.11, 2.36], [10.82, 4.88, 8.44], [10.42, 3.7, 12.07], [10.51, 0.12, 13.6], [13.41, 11.77, 1.39], [10.48, 14.13, 9.73], [8.1, 12.43, 7.65], [11.42, 7.46, 6.32], [11.3, 4.02, 1.07], [6.19, 13.41, 14.08], [10.86, 10.68, 7.73], [6.39, 1.26, 8.57], [11.77, 4.13, 4.82], [0.64, 6.56, 4.6], [1.54, 2.23, 4.56], [9.45, 8.03, 10.27], [7.35, 1.4, 11.69], [0.44, 5.46, 0.7], [3.23, 13.34, 7.41], [1.41, 8.86, 1.4], [2.93, 6.48, 8.46], [12.57, 0.85, 2.38], [3.43, 13.77, 2.58], [13.44, 13.51, 12.63], [10.79, 12.55, 4.29], [1.86, 9.86, 6.6], [8.4, 7.85, 1.57], [13.86, 12.33, 8.87], [4.58, 6.8, 1.09], [7.11, 13.82, 3.45], [7.94, 2.63, 0.75], [1.8, 1.91, 13.9], [7.37, 4.64, 9.62], [8.76, 1.19, 5.81]]}}, "density": {"method": "The volume that VASP's r²SCAN+rVV10 gave after the learned potential's quench.", "known_error": "It was about 4% under the measured density in 32 chalcogenide glasses and films.", "g_per_cm3": 4.67}, "thermal_conductivity": {"method": "Calculated by the harmonic theory of Allen and Feldman, in r²SCAN+rVV10 without spin, by our plane-wave PAW DFT code. That relaxed the cell's atoms again at its volume, to 0.003 eV/Å, and found its force constants by perturbation theory, at 300 eV and Γ. They were interpolated to 4×4×4 wavevectors. The long-ranged forces of the Born charges are left out in this cell, where the filled and empty levels at that k-point, which may be a defect's, lie within 0.5 eV, and the levels there are smeared by 0.05 eV. A mode's diffusivity sums its couplings to the others by the heat flux, and we gave that sum's delta function a Gaussian's standard deviation of 0.39 meV, which is four spacings of the lower half of the modes. The modes have Bose–Einstein statistics, and the structure is frozen at every temperature. Anharmonicity, the long free paths of sound waves, any electrons' heat and a film's interfaces are left out.", "known_error": "It usually reads low, and it failed its check on changes. For about 35 chalcogenide glasses and films at room temperature, it gave a median of about 0.75 of the measured value, and 0.6 to 1.15 for eight in ten. Most bulk selenides read about 0.7, as did Ge₂Sb₂Te₅, the best-measured film, while one laboratory's films and two Te-rich glasses mostly read high. It followed the changes among bulk Ge–Ga–Se glasses, but among like tellurides it did worse than assuming none. Other temperatures are unchecked, and many such glasses soften or crystallise below 600 K.", "cautions": ["Some of these results are doubtful; see the notes after them."], "at_300_k_w_per_m_k": 0.145, "along_x_y_and_z_at_300_k_w_per_m_k": [0.105, 0.176, 0.155], "by_temperature_w_per_m_k": {"100 K": 0.132, "150 K": 0.14, "200 K": 0.143, "250 K": 0.144, "300 K": 0.145, "400 K": 0.146, "500 K": 0.147, "600 K": 0.147}, "notes_on_the_results": {"cautions": ["In this cell, some interpolated modes away from Γ are imaginary, and are left out."]}}, "run_times": ["r²SCAN+rVV10 relaxation, perturbation theory and Allen–Feldman sums in our DFT code (98 atoms): 956 s on 16 vCPUs (AMD EPYC)."]}